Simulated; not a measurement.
{"formula": "NaCaAlF6·H2O", "space_group": "C2/c", "property": "Bader charges", "method": {"name": "r²SCAN, with Bader's analysis of the density", "program": "our DFT code", "known_error": "In our tests on over 100 crystals, our DFT code's and VASP's mean charges of an element differed by 0.01 e in the median, and by about 0.3 e at most, in perchlorates, where our DFT code's match a calculation with all the electrons."}, "notes": ["A Bader charge is not an oxidation state: in a salt it's usually smaller, and in an alloy it also counts how the atoms share the space.", "Our own script averages the atoms' charges, and gives any maximum of the density on a bond between two like atoms of a non-metal or metalloid to those atoms.", "The remaining notes are on the crystal's structure and ground state.", "The gap of a halide in r²SCAN is typically 25 to 35% too narrow, by our tests."], "structure": {"cell": {"a": 12.086, "b": 10.375, "c": 9.834, "beta": 127.49}, "sites": [["Na", "8f", 0.1151, 0.1205, 0.4932], ["Ca", "4e", 0, 0.4232, 0.25], ["Ca", "4e", 0, 0.8168, 0.25], ["Al", "8f", 0.2225, 0.1238, 0.2555], ["O", "8f", 0.1098, 0.3766, 0.9296], ["H", "8f", 0.1231, 0.3913, 0.0365], ["H", "8f", 0.2028, 0.3836, 0.9597], ["F", "8f", 0.0879, 0.2403, 0.1978], ["F", "8f", 0.1023, 0.0013, 0.2235], ["F", "8f", 0.149, 0.1074, 0.0291], ["F", "8f", 0.1547, 0.499, 0.203], ["F", "8f", 0.1628, 0.2508, 0.7157], ["F", "8f", 0.2002, 0.3651, 0.5197]], "relaxed_in": "r²SCAN", "starting_structure": "a calculated one from the Materials Project"}, "values": {"mean_charges_e": {"Na": 0.92, "Ca": 1.71, "Al": 2.64, "O": -1.26, "H": 0.63, "F": -0.88}, "mean_basin_volumes_Å3": {"Na": 8.3, "Ca": 11.2, "Al": 3.0, "O": 14.7, "H": 1.6, "F": 13.6}}, "ground_state": {"method": "r²SCAN", "program": "our DFT code", "energy_above_hull_meV_per_atom": 0, "magnetic_order": "none"}, "run_times": {"this_property": ["Our DFT code, r²SCAN single point with Bader charges (48 atoms, 72 k-points): 20 s on 16 vCPUs (AMD EPYC)."]}}